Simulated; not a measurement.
{"formula": "ZnGeN2", "space_group": "Pna2_1", "property": "point defect", "of": {"defect": "Zn on Ge's site"}, "method": {"name": "r²SCAN supercell at one k-point, searched from several starting structures in PBEsol, corrected for its size, and set against HSE06's band edges", "program": "VASP 6.6.1, with our DFT code for the band edges and the permittivity, and pydefect 0.10.1 for the correction", "known_error": "This sort of defect wasn't checked systematically, but donors' levels deeper than 0.1 eV were 0.4 eV from measured ones on average, and anion vacancies' 0.6 eV; formation energies were 0.5 eV off for Schottky and Frenkel pairs, nearly all in halides, and a like calculation of neutral oxygen vacancies was 0.8 eV off."}, "notes": ["Charges from +4 to −2 were calculated, in a supercell of 64 atoms whose images lie 9.9 Å apart. There, at one k-point, VASP relaxed 21 defect structures with PBEsol, and then, with r²SCAN, the best at each charge that the defect held. A relaxation stops, often at its first step in the second functional, once it is predicted to gain under 4 meV more in the first or 8 meV in the second, and that gain is counted. One that runs out of steps may have up to 50 meV left. The size correction (after Kumagai and Oba) uses a static permittivity of 9.6 to 10.5 by axis.", "The remaining notes are on the crystal's structure and ground state.", "The gap in r²SCAN is typically 20 to 30% too narrow, by our tests."], "caution": "Some of these results are doubtful; see the notes after them.", "values": {"host_band_gap_eV": 3.25, "stable_charges": null, "transition_levels": [{"charges": "0/-1", "above_valence_band_eV": null, "below_conduction_band_eV": null}, {"charges": "-1/-2", "above_valence_band_eV": 1.72, "below_conduction_band_eV": 1.53}], "formation_energy_with_fermi_level_at_valence_band_top_eV": {"0": null, "-1": 4.85, "-2": 6.57}, "formation_energy_with_fermi_level_in_mid_gap_eV": 3.22, "growth_for_these_energies": {"chemical_potentials_from_elements_at_0_K_eV": {"Zn": 0.0, "Ge": 0.0}, "in_equilibrium_with": ["elemental Ge", "elemental Zn"]}, "unpaired_electrons": {"-1": 1, "-2": 0}, "capture_of_a_carrier": {"charge_before": -2, "captures": "hole", "zero_phonon_line_eV": 1.72, "relaxation_energy_eV": 0.22, "mean_phonon_energy_meV": null, "huang_rhys_factor": null, "classical_barrier_to_nonradiative_capture_eV": null, "emission_peak_if_radiative_eV": 1.5, "emission_width_at_300_K_eV": 0.25}}, "structure": {"cell": {"a": 5.447, "b": 6.425, "c": 5.187}, "sites": [["Zn", "4a", 0.0837, 0.1245, 0], ["Ge", "4a", 0.0766, 0.6254, 0.0009], ["N", "4a", 0.0661, 0.61, 0.3596], ["N", "4a", 0.0979, 0.1403, 0.393]], "relaxed_in": "r²SCAN", "starting_structure": "a measured one from the Crystallography Open Database"}, "ground_state": {"method": "r²SCAN", "program": "our DFT code", "energy_above_hull_meV_per_atom": 0, "magnetic_order": "none"}, "notes_on_the_results": {"notes": ["Aligned by the mean electrostatic potential, HSE06's valence-band top lies 0.63 eV below r²SCAN's, and its conduction-band bottom 0.28 eV above r²SCAN's, whose gap is 2.34 eV with the supercell's settings. Unless it is said below, a deep level stays put while those edges move, so its depth changes by that edge's shift.", "The level (0/−1) isn't given: a further hole may well be held like the one before it, but this method can't show how deeply. Whatever that state's energy, the charges +1 and −1 cross 0.15 eV above the valence-band top and 3.10 eV below the conduction-band bottom, so the acceptor level is at least that deep.", "At a charge of −2, it has 4 N at 1.99 Å, where Ge had 4 N at 1.86 Å. At a charge of −1, with one unpaired electron and 54% of the atoms' spin on three N and one Zn, it has 4 N at 1.94 to 1.99 Å, where Ge had 4 N at 1.86 Å. At a charge of +3, with one unpaired electron and 47% of the atoms' spin on one N, it has 3 N at 1.83 to 2.08 Å, where Ge had 4 N at 1.86 Å, and lies 0.6 Å off the site, and one N atom has moved 1.3 Å off its site.", "By these energies the crystal can't form from N₂ at 1000 K and 1 bar (−1.03 eV for N), so the growth that needs the least of that gas is taken, whether or not it is the best.", "At a charge of −2 the defect can capture a hole from the valence-band top, which frees 1.72 eV. The atoms then move, by 0.7 amu^½ Å in mass-weighted distance, and give 0.22 eV to phonons, so the emission peaks at 1.50 eV. Of that relaxation, 0.15 eV is the correction for the cell's size, mostly for the ions' polarisation beyond it. The motion and its forces are only those within the cell. They relax too little within the cell for the phonons' energy to be told from noise, but by a classical estimate the band is 0.25 eV wide at half its height at 300 K. As it came, that energy is 65 meV, for a Huang–Rhys factor of 3.4, which is only for information. The two states' parabolas cross 2.5 eV up, which is the classical barrier to capture without light. Any error in HSE06's gap passes into these energies. With so little relaxation the barrier can't be told from noise either. In our tests in GaN, this method's emission peaks were 0.15 to 0.9 eV too low.", "These further numbers aren't settled. By r²SCAN's own states, at +4, +3, +2, +1, 0, −1 and −2, (0/−1) lies 0.11 eV inside the valence band, and (+3/−1) lies 0.37 eV above the valence-band top. A carrier in a wide orbital is counted from its band edge there, and moves with it from r²SCAN to HSE06. The energy of so spread a hole depends on the cell. At its one k-point, the perfect crystal's highest filled level lies 0.11 eV below the valence-band top.", "Whether a charge more positive than 0 is stable isn't known, since that turns on an energy that this method can't give.", "These numbers aren't settled, and are only for information. The charges that came out stable are +3, −1 and −2. With the Fermi level at the valence-band top, the formation energy came out at 3.61 eV at a charge of +4, 3.35 eV at +3, 3.74 eV at +2, 4.54 eV at +1 and 4.76 eV or less at 0. A bound isn't a run's energy, but that of the next charge with a weakly bound carrier added. Counted from the valence-band top, the runs put the level (+3/−1) at 0.37 eV.", "Only the nearest neighbours are listed, so longer bonds may be left out. HSE06 often makes so wide a gap too narrow, by a few tenths of an eV or, in the widest, by over 2 eV, so levels may lie further from one edge or both than is given, and one just inside the true gap may be missed. The edges' error also passes into the formation energies of charged states, and of those with a shallow or localised carrier."]}, "run_times": {"this_property": ["Our DFT code, r²SCAN single point (16 atoms, 54 k-points): 8 s on 4 vCPUs (AMD EPYC).", "Our DFT code, HSE06 single point (16 atoms, 54 k-points): 57 s on 16 vCPUs (Intel Xeon).", "Our DFT code, r²SCAN single point with band energies (16 atoms, 108 k-points, bands at 4 k-points): 30 s on 4 vCPUs (Intel Xeon).", "Our DFT code, r²SCAN DFPT Γ-point phonons, permittivity and Born charges with their ground state (16 atoms, 96 k-points, 800-point k-mesh for the field's response in a reduced basis): 14 min on 16 vCPUs (AMD EPYC).", "pydefect, finite-size charge corrections, 31 runs: 2 to 3 s each on 4 vCPUs, summing to 78 s.", "Its runs, timed or not, include those on the perfect crystal, and any on an element, but not those behind its hull of competing phases."]}}